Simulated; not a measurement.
{"formula": "RhV2Te6", "space_group": "C2/m", "property": "Bader charges", "method": {"name": "r²SCAN+rVV10, with Bader's analysis of the density", "program": "our DFT code", "known_error": "In our tests on over 100 crystals, our DFT code's and VASP's mean charges of an element differed by 0.01 e in the median, and by about 0.3 e at most, in perchlorates, where our DFT code's match a calculation with all the electrons."}, "notes": ["Sites are numbered by element in the order of the structure's list, and are given only where an element's atoms differ by 0.05 e or more.", "A Bader charge is not an oxidation state: in a salt it's usually smaller, and in an alloy it also counts how the atoms share the space.", "Our own script averages the atoms' charges, and gives any maximum of the density on a bond between two like atoms of a non-metal or metalloid to those atoms.", "Electrons between the atoms, as in an electride, count as an atom's unless the density has a maximum there.", "The values leave out spin–orbit coupling.", "The remaining notes are on the crystal's structure and ground state.", "r²SCAN+rVV10 can give a metal moments that are too large, or that the real one lacks, and can choose the wrong order."], "structure": {"cell": {"a": 14.173, "b": 3.801, "c": 9.061, "beta": 109.62}, "sites": [["Rh", "2a", 0, 0, 0], ["V", "4i", 0.3598, 0, 0.7072], ["Te", "4i", 0.01, 0, 0.3059], ["Te", "4i", 0.2868, 0, 0.3757], ["Te", "4i", 0.363, 0, 0.9917]], "relaxed_in": "r²SCAN+rVV10", "starting_structure": "a calculated one from the Open Quantum Materials Database"}, "values": {"mean_charges_e": {"Rh": -0.19, "V": 1.12, "Te": -0.34}, "charges_of_unlike_sites_e": {"Te1": -0.36, "Te2": -0.48, "Te3": -0.19}, "mean_basin_volumes_Å3": {"Rh": 17.5, "V": 11.2, "Te": 31.7}}, "ground_state": {"method": "r²SCAN+rVV10", "program": "our DFT code", "energy_above_hull_meV_per_atom": 107, "magnetic_order": "antiferromagnetic"}, "run_times": {"this_property": ["Our DFT code, r²SCAN+rVV10 single point with Bader charges (18 atoms, 216 k-points, spin-polarised): 2.6 min on 16 vCPUs (AMD EPYC)."]}}